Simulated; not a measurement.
{"formula": "KAg2(SeO3)2", "space_group": "P-1", "property": "band gap", "method": {"name": "HSE06, without phonons or spin–orbit coupling", "program": "dft", "known_error": "We have no test on such magnets, and in our tests on 44 magnetic insulators of 3d metals HSE06 missed the measured gap by 0.7 eV on average."}, "notes": ["Whether the gap is direct is judged in the zone of the magnetic cell, which is twice as large as the crystal's primitive cell and folds its bands.", "The remaining notes are on the crystal's structure and ground state.", "r²SCAN can choose the wrong magnetic order, or give one to a crystal that really has none."], "values": {"band_gap_eV": 0.9, "gap_type": "direct", "least_direct_gap_eV": 0.9, "sizes_of_the_largest_moments_within_atomic_spheres_μB": {"Ag": 0.23, "O": 0.16}}, "structure": {"cell": {"a": 5.215, "b": 6.126, "c": 6.568, "alpha": 69.05, "beta": 69.41, "gamma": 67.46}, "sites": [["K", "1a", 0, 0, 0], ["Ag", "2i", 0.4604, 0.3, 0.7654], ["Se", "2i", 0.2337, 0.2668, 0.3608], ["O", "2i", 0.0776, 0.5525, 0.2307], ["O", "2i", 0.3957, 0.1274, 0.1397], ["O", "2i", 0.4716, 0.699, 0.6039]], "relaxed_in": "r²SCAN", "starting_structure": "a calculated one from the Alexandria database"}, "ground_state": {"method": "r²SCAN", "program": "dft", "energy_above_hull_meV_per_atom": 64, "band_gap_eV": 0.34, "magnetic_order": "antiferromagnetic"}, "run_times": {"this_property": ["HSE06 single point with band energies (22 atoms, 24 k-points, bands at 4 k-points, spin-polarised): 2.3 min on 16 vCPUs (Intel Xeon).", "PBEsol+U single point (22 atoms, 12 k-points, spin-polarised): 12 s on 4 vCPUs (Intel Xeon).", "HSE06 single point (22 atoms, 24 k-points, spin-polarised): 95 s on 16 vCPUs (Intel Xeon).", "Together these used 63 vCPU-minutes."]}}